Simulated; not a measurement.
{"what": "Modifying a surface, as before an etch: added HF, on amorphous Si₂N₂O with 1.7 NH₂, 3.4 OH and 3.4 NH per nm²", "coverage": "6 HF molecules in the cell, which is 5.1 per nm²", "series": "The coverage changes, through 1, 2, 4, 6 and 8 in the cell.", "method": "Plane-wave PAW DFT in our DFT code, with a smooth cutoff centred on 570 eV, a Γ-centred 2×2 mesh, a dipole correction, and Gaussian smearing of 0.02 eV, extrapolated to zero. Slabs and gases were relaxed in r²SCAN+rVV10. RPBE, rev-vdW-DF2 and HSE06 are single points on the r²SCAN+rVV10 structures and lattice, and of those only rev-vdW-DF2 has dispersion. The cell keeps the untreated lattice, so a modified layer can be strained. Energies have no zero-point, thermal or spin–orbit terms, and none is a barrier. Each slab's energy had a search for lower electronic states, spin-polarised ones included (a lighter one in HSE06). Each gas is the lowest of a few shapes, in each functional's own lowest spin, which needn't be the measured ground state.", "starting_surface": "H₂₄N₃₈O₁₈Si₃₅, over 117.8 Å². The slab was cut from a glass that learned NEP potentials quenched from the melt, and that r²SCAN+rVV10 relaxed to zero stress. Its lower part is held, and the cut bonds there are capped with H. The learned PET-MAD-S 1.6 annealed both the glass and the slab's top, and r²SCAN+rVV10 then chose among several forms. This is one patch of 1.2 nm² of one glass, whose sites differ from each other and from other patches'. Its top has tetrahedra that share an edge, which may be unusually reactive.", "search": "Basin hopping with short anneals, on the learned potentials PET-MAD-XS and PET-MAD-S (1.6), which have no spin, tried 9,113 structures, with the added atoms on the surface, in its bonds and beneath it. From the lowest, 200 more were tried on another learned potential. The lowest structures at a neighbouring coverage (after a further search) and with other added elements were also tried here, first on a learned potential. The structure shown was missed by this coverage's own search, and found by a further search from a neighbouring coverage's lowest. The surface's own atoms could move, but none was added or lost. A structure didn't count if a molecule had come off (but for a hydride that hydrogen bonds hold), if two like added atoms had bonded, if one lay among the held atoms, or if it stood over 6 Å above the starting top. DFT calculated 24 of them and relaxed 19, with PET-MAD-S choosing the optimiser's steps. The lowest in this cell needn't be the real surface's form, nor one that it can reach.", "known_errors": "This surface's values haven't been checked against measurements. On elemental metals, r²SCAN+rVV10 overbound 14 measured adatoms by a mean 12% of their bonds (0.41 eV), and RPBE erred by 5%. Against nine measured enthalpies of reactions among main-group gases, the bare electronic energies were off by a mean 2% (0.16 eV) in r²SCAN+rVV10, 8% in RPBE, 5% in rev-vdW-DF2 and 2% in HSE06. Against four of tungsten's fluorides, which also lack spin–orbit coupling, r²SCAN+rVV10 overbound by a mean 7% (0.9 eV). Removal energies haven't been checked against measurements, and aren't etch rates. They can jump by several eV between coverages, with how well the hole heals. Of about 1,600 whose remaining atoms another calculation also reached, a fifth were over 10% lower with the rest in its lowest known form. RPBE's removal energies can be far below the others'. In one test each on Si, TiN and HfO₂, relaxing the slabs in RPBE at its own volume raised them by 1, 5 and 19% (up to 0.65 eV), which closed under a fifth of that difference. A second search, twice as hard and from another seed, ended over 0.05 eV a cell above or below the first in 3 of 78 plain overlayers, and in 33 of 76 rebuilt layers. Those 33 differed by a median 3% of the mean reaction energy (0.04 eV), and four by over 10%. On the same structures and one k-point, VASP differed from our DFT code by a mean 0.7% in both 173 reaction energies (0.01 eV) and 100 removal energies (0.03 eV). Lower structures can still have been missed. A rebuilt layer's shift of levels depends on the structure that its search ended in, which all the methods share. In 76 such layers a second search moved it by a mean 22% (0.24 eV) in r²SCAN+rVV10, and by up to 2 eV, with a change of sign. It moved 78 plain overlayers' shifts by a mean 4%, and seven of those by 0.05 to 0.5 eV.", "lowest_structure_in_r²SCAN+rVV10": "Back bonds broken in the cell: 10 (3 of them to the starting surface's bridging OH, NHₓ or F). Added atoms that lie beneath a neighbour, other than H on N, O or a halogen: 0. Atoms other than H, N, O, S and halogens that lie over 1.2 Å from the starting places that they best match: 3 Si (up to 3.1 Å; 2 lifted by over 1.5 Å, and at most 2.4). Still whole: 0 of the 6 HF. New bonds among the surface's own atoms: 1 Si–O. Formed, and still on the surface: 1 NH₃.", "reaction_energies_eV (negative is downhill)": [{"reaction": "HF(g) → HF(surface, split or whole)", "methods_on_its_sign": "they agree"}], "taking_off_an_atom": {"about": "The energy to take one atom of the surface into the gas, alone or with ligands from within 5 Å. PET-MAD-S ranked up to 12 unlike atoms that have enough within that reach, mostly with only their own and the nearest others, and DFT relaxed what the easiest of those left behind. That had no further search, so each value is an upper bound on its reaction's energy in this cell. A lone atom was taken from a modified site. Bonds and moves are net changes, since a like atom can drop into the hole. Only these products were tried.", "from_this_surface": [{"leaves_as": "SiF₄(g)", "its_unpaired_electrons_in_r²SCAN+rVV10": 0, "energy_eV": {"RPBE": 3.37, "rev-vdW-DF2": 4.56, "HSE06": 4.51}, "methods_on_the_sign": "they agree", "bonds_cut": {"Si–N": 1, "Si–O": 1, "Si–F": 2}, "net_bonds_gained_by_the_rest": {"Si–N": 2, "Si–O": 1, "N–H": 1, "O–H": -1}, "its_ligands": "It had 2 of its 4 ligands, and took 2 from other atoms.", "atoms_tried": 4, "largest_move_of_the_rest_Å": 3.45}, {"leaves_as": "NH₃(g)", "its_unpaired_electrons_in_r²SCAN+rVV10": 0, "energy_eV": {"RPBE": 0.2, "rev-vdW-DF2": 0.64, "HSE06": 0.45}, "methods_on_the_sign": "they agree", "its_ligands": "It had 3 of its 3 ligands already.", "atoms_tried": 8, "largest_move_of_the_rest_Å": 0.74}, {"leaves_as": "H₂O(g)", "its_unpaired_electrons_in_r²SCAN+rVV10": 0, "energy_eV": {"RPBE": 0.79, "rev-vdW-DF2": 1.12, "HSE06": 1.0}, "methods_on_the_sign": "they agree", "bonds_cut": {"Si–O": 1, "N–H": 1}, "net_bonds_gained_by_the_rest": {"Si–N": 1}, "its_ligands": "It had 1 of its 2 ligands, and took 1 from other atoms.", "atoms_tried": 5, "largest_move_of_the_rest_Å": 2.53}]}, "the_modified_layer": {"about": "All in r²SCAN+rVV10, as means over each group. For the surface's own atoms, two numbers are the values before and after the modification. Bonds are judged by distance. A back bond joins two of the starting surface's atoms, other than H and terminal groups, and counts as broken once it's 25% longer or another atom has gone into it. ICOHP (more negative for a stronger covalent bond, and not a bond energy) and the bond order ICOBI come from our DFT code's own, still provisional projection, and compare only between bonds of the same elements. Bader's charges are left out where their basins are in doubt. Löwdin's depend on the projection, and show only trends. The starting surface already has atoms like the added ones, so which count as added, here and in the structure, goes only by matching their places, and differs from the net change. That also counts any contact that has only slipped across our limit for a bond, with hardly a move.", "added_atoms": [{"atoms": "6 F, bonded to 1 Si", "height_over_those_Å": 0.73, "Bader_charge_e": -0.88, "Löwdin_charge_e": -0.48, "F–Si": {"length_Å": 1.588, "ICOHP_eV": -8.84, "ICOBI": 0.65}}, {"atoms": "6 H, bonded to 1 N", "height_over_those_Å": 0.32, "Bader_charge_e": 0.41, "Löwdin_charge_e": 0.33, "H–N": {"length_Å": 1.015, "ICOHP_eV": -8.9, "ICOBI": 0.85}}], "net_change_in_the_count_of_H_atoms, by_their_bonds_to_atoms_other_than_H": {"H on N": 8, "H on O": -2}, "lowest_and_highest_added_atom_over_the_starting_top_Å": [-5.14, 0.6], "mean_distance_to_the_nearest_like_added_atom_Å": {"F": 3.22, "H": 3.77}, "the_surface's_atoms": [{"atoms": "5 N, bonded to 1 H of the added atoms", "rise_Å": 0.17, "Bader_charge_e": [-2.31, -1.92], "change_of_Löwdin_charge_e": 0.08, "back_bonds_an_atom": {"before": 2.8, "kept": 1.8, "broken": 1.0}, "kept_back_bonds": {"to": "Si", "length_Å": [1.735, 1.709], "ICOHP_eV": [-8.2, -8.54], "ICOBI": [0.808, 0.823]}}, {"atoms": "1 lifted N, bonded to 1 H of the added atoms", "rise_Å": 2.11, "Bader_charge_e": [-2.02, -1.13], "change_of_Löwdin_charge_e": 0.25, "back_bonds_an_atom": {"before": 2.0, "kept": 0.0, "broken": 2.0}}, {"atoms": "3 Si, bonded to 1 F of the added atoms", "rise_Å": 0.11, "Bader_charge_e": [3.29, 3.34], "change_of_Löwdin_charge_e": 0.11, "back_bonds_an_atom": {"before": 3.3, "kept": 2.3, "broken": 1.0}, "kept_back_bonds": {"to": "N, O", "length_Å": [1.652, 1.643], "ICOHP_eV": [-8.61, -8.98], "ICOBI": [0.75, 0.785]}}, {"atoms": "1 lifted Si, bonded to 1 F of the added atoms", "rise_Å": 1.87, "Bader_charge_e": [3.19, 3.3], "change_of_Löwdin_charge_e": 0.25, "back_bonds_an_atom": {"before": 4.0, "kept": 1.0, "broken": 3.0, "new": {"O": 1.0}}, "kept_back_bonds": {"to": "N", "length_Å": [1.766, 1.72], "ICOHP_eV": [-8.19, -8.44], "ICOBI": [0.815, 0.834]}}, {"atoms": "1 lifted Si, bonded to 2 F of the added atoms", "rise_Å": 2.38, "Bader_charge_e": [3.25, 3.34], "change_of_Löwdin_charge_e": 0.29, "back_bonds_an_atom": {"before": 3.0, "kept": 0.0, "broken": 3.0}}], "broken_back_bonds_in_the_cell": 10, "held_by_hydrogen_bonds_alone": {"NH₃": 1}}, "levels_eV": {"about": "The edges are the highest filled and lowest empty levels on the mesh, from the vacuum over the top face. The whole slab's are often states of its untreated back, so the upper half's take only levels with a third or more of their weight above about the starting slab's middle, and can jump by 1 eV or more as a level crosses that share. They are a thin slab's, which may be surface states, and aren't the bulk's ionisation energy or electron affinity.", "edges": {"r²SCAN+rVV10": {"before": {"whole_slab": [-5.57, -1.13], "upper_half": [-5.91, -1.12]}, "after": {"whole_slab": [-5.66, -1.28], "upper_half": [-5.99, -0.98]}}, "HSE06": {"before": {"whole_slab": [-6.23, -1.02], "upper_half": [-6.58, -1.02]}, "after": {"whole_slab": [-6.33, -1.1], "upper_half": [-6.67, -0.91]}}}, "rise_of_the_vacuum_level_over_the_held_atoms'_potential": {"RPBE": 0.09, "rev-vdW-DF2": 0.09, "HSE06": 0.11}}, "other_structures": {"others_that_r²SCAN+rVV10_relaxed_to_within_0.01_to_0.2_eV_a_cell": 2, "some_with_other_sites_or_bonds (which needn't be the next lowest)": [{"r²SCAN+rVV10_energy_above_this_one_eV_a_cell": 0.73, "added_atoms": "6 F bonded to 1 Si; 6 H bonded to 1 N. Broken bonds of the surface's own: 7."}, {"r²SCAN+rVV10_energy_above_this_one_eV_a_cell": 4.39, "added_atoms": "4 H bonded to 1 N; 3 F bonded to 1 Si; 2 F bonded to 1 H; 2 H bonded to 1 F; 1 F held by hydrogen bonds alone. Broken bonds of the surface's own: 0."}]}, "structure": {"about": "Relaxed in r²SCAN+rVV10, in Cartesian Å, and without its 35 deepest atoms.", "cell": [[10.922, 0.0, 0.0], [0.068, 10.791, 0.0], [0.0, 0.0, 31.0]], "added": ["F 5.68 6.67 14.32", "F 6.08 4.15 14.27", "H 9.39 8.64 14.09", "F 2.28 4.19 12.36", "F 0.36 1.54 12.31", "H 3.65 10.43 12.29", "F 9.80 4.51 12.16", "H 1.88 2.82 10.74", "H 5.58 6.33 10.09", "F 5.94 4.27 9.90", "H 9.23 4.58 9.45", "H 1.32 4.60 8.58"], "others": ["H 6.55 1.82 14.06", "H 9.27 10.18 13.55", "H 6.21 0.33 13.38", "Si 5.97 5.45 13.36", "N 9.37 9.21 13.26", "N 6.46 1.29 13.21", "H 2.44 7.10 12.82", "H 10.29 9.13 12.81", "H 2.50 0.80 12.76", "N 7.42 5.74 12.56", "O 4.64 5.25 12.47", "H 7.56 6.74 12.41", "H 8.17 8.90 12.39", "O 1.10 8.94 12.11", "H 1.59 9.80 12.01", "O 7.23 8.66 12.01", "N 2.84 0.25 11.98", "N 2.48 6.79 11.85", "O 8.88 1.02 11.85", "Si 7.39 1.66 11.84", "O 7.57 3.26 11.79", "H 4.96 2.41 11.78", "Si 3.22 5.29 11.70", "Si 8.32 4.67 11.57", "H 4.22 7.98 11.54", "Si 10.28 1.23 11.12", "N 4.30 2.51 11.02", "N 4.70 8.70 11.02", "Si 1.52 7.90 10.92", "Si 6.35 8.47 10.69", "H 10.79 6.25 10.63", "Si 3.30 1.18 10.59", "O 6.60 1.13 10.56", "O 10.81 10.70 10.32", "N 0.25 7.05 10.13", "O 3.46 4.93 10.13", "N 6.41 6.89 10.02", "O 10.31 2.42 9.99", "N 2.00 2.14 9.98", "N 8.57 5.18 9.95", "Si 4.47 3.67 9.81", "N 2.34 8.74 9.67", "Si 3.97 9.18 9.55", "N 4.16 0.12 9.53", "Si 5.87 0.35 9.35", "N 6.55 9.54 9.33", "Si 7.73 6.42 9.12", "N 8.66 7.90 9.09", "Si 0.69 2.37 8.93", "Si 10.29 7.60 8.78", "Si 10.49 10.59 8.70", "N 8.82 10.72 8.54", "Si 7.92 9.23 8.34", "O 4.38 3.08 8.32", "N 0.06 9.03 8.19", "N 0.74 3.89 8.14", "O 4.40 8.39 8.12", "Si 1.73 8.73 8.07", "N 0.46 1.01 7.89", "N 6.31 1.16 7.89", "O 4.77 5.86 7.50", "O 10.26 6.56 7.50", "N 7.51 6.28 7.40", "N 2.09 7.20 7.37", "Si 5.53 2.57 7.28", "Si 7.80 0.53 7.25", "O 2.37 9.96 7.22", "Si 3.83 7.18 7.20", "N 6.65 3.83 6.96", "Si 6.16 5.47 6.72", "N 7.67 9.66 6.61", "Si 1.46 0.44 6.60", "Si 0.16 4.26 6.59", "Si 9.00 6.09 6.55", "N 9.36 4.45 6.44", "N 8.50 1.68 6.30", "Si 8.11 3.36 6.13", "O 2.59 1.44 6.07", "O 4.87 2.33 5.83", "Si 1.85 6.82 5.67"]}, "run_times": ["r²SCAN+rVV10 relaxation of the starting surface in our DFT code, with other functionals' single points (115 atoms): 986 s on 16 vCPUs (Intel Xeon).", "r²SCAN+rVV10 relaxations of a gas in our DFT code, with other functionals' single points, 4 runs (2 to 5 atoms): 56 to 1,851 s each on 8 vCPUs (AMD EPYC).", "r²SCAN+rVV10 relaxations with the treatment undone, in our DFT code (115 atoms): 775 s on 16 vCPUs (Intel Xeon 6975P-C).", "HSE06 single points in our DFT code, from r²SCAN+rVV10's states, 2 runs (115 to 127 atoms): 30 to 101 s each on one H100.", "basin hopping on the learned potentials PET-MAD-XS and PET-MAD-S (1.6), 5 runs (127 atoms): 3,114 to 6,230 s each on 16 vCPUs (AMD EPYC, Intel Xeon).", "random changes to structures, with no calculation: 8 s on 4 vCPUs (AMD EPYC).", "relaxations with a learned potential, and not DFT, 3 runs (127 atoms): 2 to 48 s each on one shared H100.", "r²SCAN+rVV10 relaxations of a coverage's candidates in our DFT code, with other functionals' single points, 2 runs (127 atoms): 850 to 3,505 s each on 16 vCPUs (Intel Xeon, Intel Xeon 6975P-C).", "r²SCAN+rVV10 relaxations of the surfaces that products leave behind, in our DFT code, with other functionals' single points (122 atoms): 1,667 s on 16 vCPUs (Intel Xeon 6975P-C)."]}